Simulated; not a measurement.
{"formula": "Ca2GeO4", "space_group": "I4/mmm", "property": "core-level shift in X-ray photoemission", "of": {"line": "Ca 2p", "reference": "calcium, in space group 225"}, "method": {"name": "r²SCAN without spin–orbit coupling, with a core electron taken out of one atom in a supercell of 63 atoms, and the valence electrons relaxed (ΔSCF). Our own script subtracts the reference crystal's result", "program": "VASP 6.6.1, with our DFT code and pydefect 0.10.1 for a charged supercell's images", "known_error": "In our tests on 16 lines of oxides with a gap, 11 shifts were 0.4 to 1.5 eV above the measured ones, by 1.1 on average, and the others, which were Ti's and those of the narrow-gap Bi₂O₂Se, were up to 0.8 below them."}, "notes": ["The hole leaves the supercell charged. The screening part includes a correction of +0.63 eV for its periodic images, with the electrons' permittivity of 3.7 that our DFT code gives in r²SCAN.", "Counted from the valence band's top, as the known error's measurements of such crystals are too, a shift tells as much of that top as of the atom's charge. Counted from the Fermi level, as most spectra are, the line would lie higher by up to that top's real distance from the conduction band. The top is r²SCAN's, whose error differs between kinds of state, so a small shift between two crystals with unlike tops may be the functional's.", "A positive shift is a higher binding energy than the reference's. The initial-state part is from the level's depth in the ground state, and the screening part is positive where the hole is screened less well than in the reference. Satellites, vibrations and surfaces are left out.", "The level's depth is from the crystal's own cell, and the screening part from two runs of the supercell with the same settings, with the hole and without. There the hole's atom is a species of its own, and the others may have softer PAW files.", "The reference was calculated at its measured structure.", "The remaining notes are on the crystal's structure and ground state.", "A real form can lie above another if it is made at high pressure or temperature. DFT can also misrank two forms, as r²SCAN puts rutile above anatase, and hcp Co above bcc.", "The gap in r²SCAN is typically 20 to 30% too narrow, by our tests."], "structure": {"cell": {"a": 3.73, "c": 11.706}, "sites": [["Ca", "4e", 0, 0, 0.3543], ["Ge", "2a", 0, 0, 0], ["O", "4c", 0, 0.5, 0], ["O", "4e", 0, 0, 0.1614]], "relaxed_in": "r²SCAN", "starting_structure": "a calculated one from the Materials Project"}, "values": {"binding_energy_from_the_valence_band_top_eV": 344.52, "binding_energy_shift_eV": -1.68, "initial_state_part_eV": -4.21, "screening_part_eV": 2.52, "counted_from": "the valence band's top", "reference_counted_from": "the Fermi level"}, "ground_state": {"method": "r²SCAN", "program": "our DFT code", "energy_above_hull_meV_per_atom": 99, "magnetic_order": "none"}, "notes_on_the_results": {"notes": ["The remaining notes are on the crystal's structure and ground state.", "The crystal lies 99 meV per atom above another structure of this formula, a measured one (COD 2104154) in space group Pnma."]}, "run_times": {"this_property": ["Our DFT code, r²SCAN DFPT permittivity and Born charges with their ground state (7 atoms, 100 k-points, further k-points of its own for the field's response): 17 s on 4 vCPUs (Intel Xeon).", "pydefect, image-charge correction: 1 s on 4 vCPUs (Intel Xeon).", "Its runs, timed or not, include those on its reference."]}}